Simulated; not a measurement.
{"material": "amorphous SiO₂/largely crystalline HfO₂ with an oxide layer of 75% Li and 25% Pb", "family": "dipole layers between amorphous silica and largely crystalline hafnia", "design": {"dopant": "Li", "codopant": "Pb", "share": 25}, "added_cations_1e14_per_cm2": {"Li": 5.44, "Pb": 1.81}, "method": "Learned potentials made this structure. NEP89 quenched the two films, and PET-MAD relaxed them, and then, with every mass set to 25 u, melted the middle of the stack at 5000 K, held it at 3200 K for 4.5 ps, cooled it to 1400 K in 9 ps and then to 100 K, and relaxed it. r²SCAN at 500 eV (PAW, Γ point, dipole correction) then relaxed it for up to 12 steps, towards 0.12 eV/Å. Atoms tagged 0 stayed where the potentials put them, and those tagged 2 moved as one body. The undoped stacks' and crystalline oxides' values were calculated beforehand in the DFT code, with the same PAW files. A threshold shift is the vacuum step of a blank, which is the same stack with a layer of HfO₂, less this stack's.", "check_against_measurements": "This method missed its check: for six elements, differences between mean shifts were 0.32 V off, where 0.25 was allowed and predicting no change gives 0.44. That supports a large change's direction, and not its size. The other quantities are unchecked. No measured shift was compared for Li. No measured shift was compared for Pb.", "limits": "There is no silicon channel, gate metal or fixed charge, and the layer was put at the interface by hand. The potentials have no explicit long-range electrostatics. PET-MAD's energies favour large dipoles more than r²SCAN's do, so it probably exaggerates differences between layers. The slab's free faces can set its gap. The melt's height is fixed by an assumed volume for each oxide, which the added thickness mostly repeats.", "note": "This is one small glass. Its step scatters from glass to glass by 0.6 to 1.2 V, depending on the layer, so only the mean of many is a prediction. A state's shares are as the DFT code divides it among the atoms, and another division would give other shares.", "zero_of_the_shifts": "The blank only adds HfO₂ to HfO₂, which should shift nothing, yet its vacuum step lies 0.26 ± 0.05 V from that of the stack with no layer, for an unknown cause. So the zero of these shifts is unsure by about that much, and those from the blank were mostly more negative than the measured ones.", "threshold_shift_of_all_cells_V": {"mean": -0.996, "standard_error": 0.079, "cells": 126, "mean_from_the_stack_with_no_layer": -0.726}, "r2SCAN": {"vacuum_step_hafnia_less_silica_eV": -1.323, "slab_gap_eV": 4.394, "highest_filled_state_shares": {"O": 0.81, "Si": 0.03, "Hf": 0.0, "Li": 0.0, "Pb": 0.15}, "lowest_empty_state_shares": {"O": 0.4, "Si": 0.0, "Hf": 0.6, "Li": 0.0, "Pb": 0.0}, "threshold_shift_V": 0.177, "largest_force_left_eV_per_angstrom": 0.119, "dopants": {"Li": {"effective_coordination_number": 3.18, "oxygen_bond_angstrom": 1.987, "share_of_its_oxygens_on_Si": 0.58, "share_of_its_oxygens_on_Hf": 0.63}, "Pb": {"effective_coordination_number": 2.58, "oxygen_bond_angstrom": 2.322, "share_of_its_oxygens_on_Si": 1.0, "share_of_its_oxygens_on_Hf": 0.2}}, "Si_O_Si_bridges": 42, "oxygens_on_one_Si": 13, "O_O_bonds": 0}, "structure_from_the_learned_potentials": {"cell_angstrom": [10.5, 10.5, 28.0], "elements": "O O O O O O O O O Si O O Si Si O Si Si Si O O O O O O O Si O O O O O Si O O O O O O O O O O Si Si Si O Si O O O Si O O O Si Si O O Si Si Si O Si O Si Si O O Si O Si Si O Hf O O Hf Hf Hf O O Hf Hf O O O O Hf O O O O Hf Hf Hf Hf Hf O O O O Hf Hf O O O Hf O Hf O O O Hf Hf O O Hf O O Hf O Hf O O O Hf Hf O O O O O O Hf O O O O O O O O O O O Li Pb O Li Li Li Li O O O Li Pb", "tags": "0110111011010100010100100010011100100001110011011111110100010000010011112111221212211112112211111122211222221222112122222212122111112212221211111111111111111", "positions_angstrom": [[2.528, 2.356, 7.771], [3.882, 9.077, 9.22], [9.723, 0.642, 10.485], [9.384, 2.866, 5.498], [5.716, 3.158, 13.297], [3.32, 4.994, 15.21], [2.304, 4.31, 13.147], [5.701, 1.542, 8.156], [5.668, 2.22, 10.857], [2.418, 8.389, 9.689], [9.777, 0.232, 5.768], [2.646, 7.619, 11.051], [1.121, 2.605, 8.545], [8.494, 5.414, 11.271], [4.651, 5.591, 5.228], [5.046, 5.304, 8.382], [5.757, 1.38, 6.543], [10.033, 9.701, 9.75], [10.267, 6.33, 7.583], [7.934, 1.945, 12.098], [6.161, 8.542, 7.886], [0.676, 4.146, 8.388], [7.11, 9.201, 15.278], [8.3, 8.687, 6.216], [2.06, 7.514, 8.369], [2.782, 2.344, 6.152], [5.257, 7.657, 13.924], [6.246, 7.569, 5.443], [6.214, 5.723, 7.35], [1.776, 6.866, 14.11], [1.182, 9.518, 9.822], [1.858, 8.342, 14.84], [2.756, 3.814, 5.464], [6.211, 10.37, 6.069], [7.793, 2.19, 9.502], [10.495, 1.789, 7.703], [9.468, 9.701, 8.222], [2.093, 6.323, 6.059], [4.251, 1.66, 5.93], [7.263, 10.288, 10.649], [1.344, 2.284, 10.096], [9.16, 8.623, 10.581], [6.706, 8.83, 6.389], [8.045, 3.649, 6.084], [3.578, 0.03, 13.276], [7.179, 4.394, 11.462], [3.29, 5.213, 6.047], [7.82, 6.854, 11.546], [9.681, 4.893, 12.211], [4.776, 6.603, 9.284], [6.646, 2.978, 12.004], [5.65, 4.027, 9.131], [7.326, 8.989, 12.787], [0.398, 8.851, 15.362], [1.117, 7.121, 7.098], [8.182, 1.1, 10.687], [1.428, 1.684, 5.503], [7.371, 4.934, 5.256], [9.78, 4.975, 8.35], [1.856, 5.27, 14.434], [6.162, 5.963, 5.745], [6.855, 2.518, 6.108], [9.676, 9.382, 6.651], [8.59, 4.231, 7.524], [10.389, 1.69, 6.072], [5.247, 8.183, 9.164], [3.717, 4.89, 7.577], [0.492, 8.458, 6.406], [6.196, 8.973, 13.965], [9.072, 5.336, 9.74], [6.204, 2.532, 9.324], [7.608, 8.525, 11.229], [3.615, 9.063, 22.772], [3.624, 4.297, 17.285], [3.2, 1.46, 13.975], [5.292, 5.496, 17.103], [1.866, 2.662, 22.342], [1.867, 7.911, 22.339], [3.956, 3.249, 14.208], [7.118, 6.622, 22.708], [1.894, 3.053, 17.122], [3.615, 5.247, 21.241], [5.366, 7.91, 22.34], [2.549, 9.392, 13.82], [0.56, 4.658, 15.151], [10.232, 2.807, 18.271], [7.128, 5.537, 19.14], [0.12, 10.498, 21.241], [1.893, 0.073, 17.169], [1.934, 5.636, 17.207], [0.114, 3.813, 22.765], [5.365, 9.378, 20.952], [1.882, 1.602, 18.529], [5.42, 1.604, 18.651], [5.435, 6.776, 18.638], [10.486, 9.581, 17.272], [0.248, 4.45, 17.177], [7.144, 7.983, 18.839], [0.117, 6.623, 22.708], [3.618, 1.373, 22.714], [1.867, 4.127, 20.95], [7.116, 9.362, 17.349], [3.731, 9.468, 17.45], [8.869, 9.382, 20.948], [1.869, 1.4, 20.76], [8.87, 6.652, 20.754], [8.866, 2.66, 22.335], [0.117, 9.065, 22.766], [8.745, 1.582, 18.656], [7.114, 3.811, 22.761], [5.363, 1.398, 20.754], [7.118, 1.372, 22.705], [8.83, 6.731, 18.568], [1.926, 6.848, 18.752], [5.366, 6.65, 20.756], [0.366, 8.083, 18.523], [5.365, 2.661, 22.335], [8.866, 4.13, 20.947], [8.872, 1.402, 20.752], [0.116, 5.246, 21.24], [1.869, 6.649, 20.756], [7.117, 10.495, 21.239], [0.119, 0.339, 19.057], [3.616, 3.814, 22.767], [3.559, 8.053, 18.842], [7.116, 5.247, 21.24], [3.616, 10.496, 21.245], [3.804, 2.776, 18.69], [4.62, 2.888, 16.01], [5.349, 0.282, 17.086], [3.641, 5.478, 19.124], [3.601, 0.281, 19.089], [1.869, 9.375, 20.948], [8.868, 7.913, 22.336], [7.066, 0.194, 19.106], [3.616, 6.622, 22.712], [0.117, 1.372, 22.711], [5.364, 4.128, 20.945], [5.372, 8.226, 17.095], [7.117, 9.063, 22.765], [8.811, 0.293, 17.104], [3.605, 0.123, 11.702], [8.93, 5.344, 17.128], [0.152, 5.534, 19.094], [7.075, 2.663, 18.221], [8.924, 8.313, 15.071], [0.42, 3.081, 12.22], [2.84, 8.192, 16.129], [5.308, 0.112, 10.968], [4.703, 6.938, 15.662], [2.273, 0.722, 10.564], [7.11, 4.483, 17.556], [8.846, 8.228, 17.051], [5.139, 10.278, 13.884], [6.035, 8.288, 10.574], [5.409, 1.12, 15.416], [4.332, 6.612, 12.049]]}, "structure_after_r2SCAN": {"cell_angstrom": [10.5, 10.5, 28.0], "elements": "O O O O O O O O O Si O O Si Si O Si Si Si O O O O O O O Si O O O O O Si O O O O O O O O O O Si Si Si O Si O O O Si O O O Si Si O O Si Si Si O Si O Si Si O O Si O Si Si O Hf O O Hf Hf Hf O O Hf Hf O O O O Hf O O O O Hf Hf Hf Hf Hf O O O O Hf Hf O O O Hf O Hf O O O Hf Hf O O Hf O O Hf O Hf O O O Hf Hf O O O O O O Hf O O O O O O O O O O O Li Pb O Li Li Li Li O O O Li Pb", "tags": "0110111011010100010100100010011100100001110011011111110100010000010011112111221212211112112211111122211222221222112122222212122111112212221211111111111111111", "positions_angstrom": [[2.528, 2.356, 7.771], [3.89, 9.069, 9.21], [9.768, 0.649, 10.448], [9.384, 2.866, 5.498], [5.828, 3.102, 13.304], [3.479, 4.935, 15.19], [2.428, 4.266, 13.12], [5.701, 1.542, 8.156], [5.726, 2.218, 10.853], [2.436, 8.383, 9.685], [9.777, 0.232, 5.768], [2.664, 7.598, 11.04], [1.121, 2.605, 8.545], [8.528, 5.431, 11.272], [4.651, 5.591, 5.228], [5.046, 5.304, 8.382], [5.757, 1.38, 6.543], [10.066, 9.701, 9.738], [10.267, 6.33, 7.583], [8.017, 1.949, 12.048], [6.161, 8.542, 7.886], [0.676, 4.146, 8.388], [7.258, 9.148, 15.254], [8.3, 8.687, 6.216], [2.06, 7.514, 8.369], [2.782, 2.344, 6.152], [5.382, 7.619, 13.913], [6.246, 7.569, 5.443], [6.214, 5.723, 7.35], [1.943, 6.807, 14.095], [1.212, 9.521, 9.816], [2.022, 8.28, 14.833], [2.756, 3.814, 5.464], [6.211, 10.37, 6.069], [7.82, 2.197, 9.46], [10.495, 1.789, 7.703], [9.468, 9.701, 8.222], [2.093, 6.323, 6.059], [4.251, 1.66, 5.93], [7.314, 10.292, 10.594], [1.366, 2.284, 10.093], [9.206, 8.621, 10.576], [6.706, 8.83, 6.389], [8.045, 3.649, 6.084], [3.685, -0.013, 13.263], [7.224, 4.4, 11.457], [3.29, 5.213, 6.047], [7.835, 6.865, 11.515], [9.725, 4.931, 12.215], [4.793, 6.6, 9.293], [6.723, 2.971, 11.984], [5.648, 4.023, 9.129], [7.391, 9.019, 12.751], [0.564, 8.778, 15.356], [1.117, 7.121, 7.098], [8.23, 1.105, 10.636], [1.428, 1.684, 5.503], [7.371, 4.934, 5.256], [9.78, 4.975, 8.35], [2.016, 5.21, 14.426], [6.162, 5.963, 5.745], [6.855, 2.518, 6.108], [9.676, 9.382, 6.651], [8.59, 4.231, 7.524], [10.389, 1.69, 6.072], [5.258, 8.182, 9.17], [3.717, 4.89, 7.577], [0.492, 8.458, 6.406], [6.306, 8.942, 13.96], [9.09, 5.33, 9.742], [6.227, 2.537, 9.312], [7.648, 8.535, 11.2], [3.81, 8.975, 22.758], [3.803, 4.21, 17.27], [3.26, 1.412, 13.942], [5.475, 5.4, 17.083], [2.061, 2.574, 22.328], [2.062, 7.823, 22.325], [4.065, 3.178, 14.188], [7.313, 6.534, 22.694], [2.08, 2.955, 17.105], [3.81, 5.159, 21.227], [5.562, 7.822, 22.326], [2.674, 9.324, 13.785], [0.731, 4.58, 15.147], [10.44, 2.699, 18.281], [7.318, 5.441, 19.116], [0.315, 10.41, 21.227], [2.077, -0.016, 17.167], [2.116, 5.546, 17.193], [0.309, 3.725, 22.751], [5.56, 9.29, 20.938], [2.071, 1.508, 18.512], [5.617, 1.512, 18.641], [5.626, 6.677, 18.618], [10.669, 9.487, 17.273], [0.441, 4.35, 17.181], [7.334, 7.892, 18.826], [0.312, 6.535, 22.694], [3.813, 1.285, 22.7], [2.062, 4.038, 20.936], [7.298, 9.273, 17.335], [3.919, 9.379, 17.445], [9.064, 9.293, 20.934], [2.064, 1.312, 20.746], [9.065, 6.564, 20.74], [9.061, 2.572, 22.321], [0.312, 8.977, 22.752], [8.939, 1.485, 18.644], [7.309, 3.723, 22.747], [5.558, 1.31, 20.74], [7.313, 1.283, 22.691], [9.017, 6.635, 18.544], [2.115, 6.755, 18.741], [5.561, 6.561, 20.742], [0.55, 7.977, 18.503], [5.56, 2.573, 22.321], [9.061, 4.042, 20.933], [9.067, 1.314, 20.738], [0.311, 5.158, 21.226], [2.064, 6.56, 20.742], [7.312, 10.407, 21.225], [0.306, 0.233, 19.049], [3.812, 3.726, 22.753], [3.736, 7.965, 18.829], [7.31, 5.159, 21.226], [3.812, 10.408, 21.231], [4.004, 2.682, 18.659], [4.766, 2.804, 15.966], [5.532, 0.202, 17.069], [3.827, 5.385, 19.107], [3.8, 0.191, 19.079], [2.064, 9.287, 20.934], [9.063, 7.825, 22.322], [7.26, 0.101, 19.09], [3.811, 6.534, 22.698], [0.312, 1.284, 22.697], [5.559, 4.04, 20.931], [5.557, 8.131, 17.094], [7.312, 8.975, 22.751], [9.009, 0.205, 17.088], [3.706, 0.087, 11.687], [9.121, 5.247, 17.123], [0.35, 5.432, 19.078], [7.274, 2.568, 18.212], [9.085, 8.291, 15.054], [0.46, 3.123, 12.239], [3.016, 8.128, 16.11], [5.386, 0.109, 10.926], [4.882, 6.852, 15.648], [2.319, 0.726, 10.589], [7.305, 4.39, 17.514], [9.022, 8.136, 17.028], [5.229, 10.238, 13.911], [6.056, 8.312, 10.568], [5.548, 1.063, 15.413], [4.354, 6.611, 12.048]]}, "run_times": ["melt and quench of 2 cells with the learned potential PET-MAD, 64 runs (157 atoms): 3,296 to 5,521 s each on 4 vCPUs (AMD EPYC, Intel Xeon).", "r²SCAN relaxation, 126 runs (157 atoms): 100 to 691 s each on 16 vCPUs (AMD EPYC, Intel Xeon).", "HSE06 single point, 4 runs (157 atoms): 333 to 671 s each on 16 vCPUs (AMD EPYC, Intel Xeon)."]}